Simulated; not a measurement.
{"material": "perovskite SrTiO₃ with 2 Ta for Ti and 1 Sr vacancy in 8 formula units, in the lowest arrangement found, stress-free", "wanted": "its permittivity, soft modes and gap, as a capacitor's dielectric", "series": ["perovskite SrTiO₃ with 2 M for Ti and 1 Sr vacancy in 8 formula units, in the lowest arrangement found, stress-free: M changes", "perovskite SrTiO₃ with n times 2 Ta for Ti and 1 Sr vacancy, in the lowest arrangement found, stress-free: the share changes", "perovskite ATiO₃ with 2 Ta for Ti and 1 A vacancy in 8 formula units, in the lowest arrangement found, stress-free: A changes", "perovskite SrMO₃ with 2 Ta for M and 1 Sr vacancy in 8 formula units, in the lowest arrangement found, stress-free: M changes"], "method": "Plane-wave PAW DFT in VASP 6.6.1 (a patched build, r10), at 0 K and without spin, in a neutral periodic cell, Sr₇Ti₆Ta₂O₂₄. It has a cutoff of 600 eV, mostly the GW potentials, a correction for Pulay stress, and 8 k-points, moved a quarter of a step off Γ. The learned potential PET-MAD relaxed all 3 distinct arrangements of the added and missing atoms. It then searched for distortions from 40 shaken starts, and PBEsol relaxed its lowest 3 minima and went on from the lowest. Each functional relaxed the atoms and the lattice itself, and went on downhill wherever a vibration at Γ was unstable, alone or with a strain, whose stiffness was taken from the learned potential. So only distortions with this cell's period were tried. Force constants are by central differences: along all 114 directions in PBEsol, and along the soft and polar ones (22 in r²SCAN+rVV10 and 25 in the LDA) in the others, with PBEsol's between the rest. Optical permittivities and Born charges are by perturbation theory, which VASP doesn't have for meta-GGAs. So each permittivity that is labelled r²SCAN+rVV10 has that functional's structure and forces, but PBEsol's optical part and Born charges on that structure. For fields of 1 MV/cm, the atoms are relaxed at fixed strain under the field's forces on their zero-field Born charges, with the symmetry that the field leaves. Gaps are on a finer mesh through Γ. A hybrid's is for the r²SCAN+rVV10 structure, as PBEsol's gap there plus the hybrid's change from it on a coarse mesh. The dielectric-dependent hybrid is PBE0 with its share of exact exchange set to 1 over PBEsol's mean optical permittivity there.", "definitions": "Permittivities are relative and at fixed strain, for one domain with classical ions at 0 K, and have no part from moving walls, hopping defects or carriers. a, b and c are the conventional axes of the ideal perovskite structure, as this cell deforms them. Where it shears them, values along a, b and c are along the three perpendicular directions that lie nearest to them. A mean is a third of the trace. A numerical range is for every force constant being 0.1 eV/Å² stiffer or softer, and a permittivity is given as over a value where a direction that carries a dipole is too flat to resolve. The permittivity between two fields is the change in electric displacement over the change in field, each applied to the relaxed cell. An axis's soft mode is the lowest transverse vibration that gives at least a tenth of the ions' permittivity along it, or else the one that gives most. Where several give about a tenth, a slight change in the forces can change which that is. A negative frequency is an imaginary one. A polar distortion is one that allows a polarisation which the ions on their ideal sites wouldn't, and may be only a dopant's off-centring. Shifts are from the nearest ideal sites, less the anions' mean shift. Their polarisation has no part from the electrons, and includes that of the atoms that move around a dopant or vacancy, which isn't ferroelectricity. Space groups hold within 0.012 Å, and coordinations are Hoppe's effective ones. A cell's framework is the bonds of the cations on Ti's sites, up to 1.3 times each one's mean length. The cell counts as its phase while it keeps most of the ideal framework's bonds, gains few others, and keeps roughly its shape, so it may be tilted, distorted, or rebuilt around a dopant.", "known_errors": ["Against measurements, where the first method is judged by marks that were set beforehand. In these checks alone, a cell with any polar distortion counts as having a 1/ε of 0, since none of the measured crystals is ferroelectric.", "1/ε of titanates and KTaO₃ at room temperature, in r²SCAN+rVV10, PBEsol and the LDA: 5 values are off by a mean 46%, 61% and 32%, or with signs −43%, −61% and −12% (mark 20%). That misses. Scored again afterwards, with each polar cell's own permittivity: 5 values are off by a mean 36%, 42% and 32%, or with signs −33%, −41% and −12%.", "1/ε of rutile, titanates and BaZrO₃ under 50 K, in r²SCAN+rVV10, PBEsol and the LDA: 6 values are off by a mean 32%, 49% and 31%, or with signs −27%, −49% and −2.7% (mark 20%). That misses.", "1/ε between undoped oxides or their axes, in r²SCAN+rVV10, PBEsol and the LDA: 20 changes are off by 23%, 24% and 26% of their mean size (mark 50%); the sign is right in 20, 20 and 20 of 20 (mark 80%). That passes. Scored again afterwards, with each polar cell's own permittivity: 20 changes are off by 24%, 26% and 26% of their mean size; the sign is right in 20, 19 and 20 of 20.", "1/ε with doping or alloying, in rutile, perovskites and MgO, where Al in rutile has only a sign, in r²SCAN+rVV10, PBEsol and the LDA: 7 changes are off by 132%, 122% and 136% of their mean size (mark 50%); the sign is right in 8, 5 and 7 of 10 (mark 80%). That misses. Scored again afterwards, with each polar cell's own permittivity: 7 changes are off by 62%, 72% and 63% of their mean size; the sign is right in 8, 6 and 7 of 10.", "Whether a crystal, alloy or strained film is ferroelectric when cold, in r²SCAN+rVV10, PBEsol and the LDA: it's right in 17, 15 and 17 of 19 (mark 80%). That passes.", "SrTiO₃'s permittivity between ±1 MV/cm at room temperature, from a fit that is probably extrapolated, and which of two directions in rutile a field lowers more, in r²SCAN+rVV10, PBEsol and the LDA: 1 value is off by 39%, 54% and 17%, or with signs 39%, 54% and 17% (mark 30%); the sign is right in 1, 1 and 1 of 1 (mark 100%). That misses.", "Undoped oxides' soft modes at room temperature, in r²SCAN+rVV10, PBEsol and the LDA: 11 values are off by a mean 17%, 27% and 15%, or with signs −14%, −27% and −9% (mark 15%). That misses.", "Undoped oxides' lattice constants at room temperature, in r²SCAN+rVV10, PBEsol and the LDA: 12 values are off by a mean 0.2%, 0.3% and 1.2%, or with signs −0.2%, −0.3% and −1.2% (mark 0.5%). That passes.", "Undoped oxides' optical permittivity, which for the first method is PBEsol's on its structure, in r²SCAN+rVV10, PBEsol and the LDA: 7 values are off by a mean 15%, 16% and 15%, or with signs 15%, 16% and 15% (mark 10%). That misses.", "Undoped oxides' gaps, mostly optical ones, in HSE06, the dielectric-dependent hybrid, r²SCAN+rVV10, PBEsol and the LDA: 18 values are off by a mean 8%, 6%, 29%, 42% and 40%, or with signs −2.6%, 3.0%, −29%, −42% and −40% (mark 10%); 11 changes are off by 38%, 20%, 38%, 48% and 43% of their mean size (mark 50%); the sign is right in 10, 11, 10, 9 and 10 of 11 (mark 80%). That passes.", "Undoped SrTiO₃ is slightly ferroelectric here in r²SCAN+rVV10 and PBEsol, but not in the LDA, so a change that undoes this can raise its permittivity. The real crystal isn't polar even when cold, because of its ions' quantum motion, which is left out here.", "A ferroelectric cell's permittivity is that of one frozen domain. So a dopant or strain that makes it more polar can lower it here, and yet raise it at room temperature, by bringing the Curie point nearer. No such permittivity has a check against measurements.", "A finer k-mesh moved a soft mode's force constant by up to 0.1 eV/Å² in rutile, anatase and SrTiO₃, which is about 3% of a permittivity of 100, and 30% of one of 1,000. Equivalent axes can differ by as much. Four cases were repeated whole on finer meshes, which moved their gaps by under 1%.", "In the first 63 repeats in Quantum ESPRESSO, with other potentials, PBEsol's 1/ε differed by a median 3%. Soft crystals differed more: KTaO₃'s permittivity was about 330 here and 2,500 there, and BaO's 109 and 75.", "A doped cell is one arrangement, and not an average over them. So the arrangement, and the cell's shape, can decide the sign of a change, and of a trend with the share.", "The learned potential slightly favours polar forms. Of the first 135 cells that were searched again from another seed, two ended lower, by 1 and 4 meV per formula unit. "], "doubts": ["Some of these results are doubtful; see the notes after them."], "static_permittivity_along_a_b_c": {"r²SCAN+rVV10": [290, 58.2, 271], "PBEsol": [377, 59.5, 347], "LDA": [182, 57.8, 163]}, "mean_static_permittivity": {"r²SCAN+rVV10": 207, "LDA": 134}, "principal_static_permittivities": {"r²SCAN+rVV10": [58.2, 245, 317], "PBEsol": [59.5, 309, 415], "LDA": [57.8, 156, 189]}, "optical_permittivity_along_a_b_c": {"PBEsol on the r²SCAN+rVV10 structure": [5.99, 5.7, 5.93], "PBEsol": [5.99, 5.68, 5.92], "LDA": [6.03, 5.8, 5.97]}, "along a (the most polarisable axis in PBEsol)": {"static_permittivity's_numerical_range": {"r²SCAN+rVV10": [257, 340], "PBEsol": [316, 500], "LDA": [167, 208]}, "permittivity_between_fields_of_±1_MV_per_cm": {"r²SCAN+rVV10": 158, "PBEsol": 174, "LDA": 137}, "polarisation_gained_in_each_field_uC_per_cm2": {"r²SCAN+rVV10": [13.92, 13.92], "PBEsol": [15.31, 15.31], "LDA": [12.09, 12.09]}, "energy_stored_in_each_field_J_per_cm3": {"r²SCAN+rVV10": [5.4, 5.4], "PBEsol": [5.74, 5.74], "LDA": [5.29, 5.29]}}, "soft_mode_along_a_b_c_per_cm": {"r²SCAN+rVV10": [64, 162, 75], "PBEsol": [50, 144, 67], "LDA": [118, 156, 86]}, "its_share_of_the_ions'_permittivity": {"r²SCAN+rVV10": [0.18, 0.21, 0.71], "PBEsol": [0.13, 0.16, 0.74], "LDA": [0.25, 0.12, 0.28]}, "the_cell's_lowest_and_highest_optical_vibration_per_cm": {"PBEsol": [50, 869]}, "gap_eV": {"r²SCAN+rVV10": 2.37, "PBEsol": 1.98, "LDA": 1.97, "HSE06": 3.49, "dielectric-dependent hybrid": 3.5}, "dielectric-dependent_hybrid's_share_of_exact_exchange": 0.17, "space_group": {"r²SCAN+rVV10": "P2, whose arrangement is itself polar", "PBEsol": "P2, whose arrangement is itself polar", "LDA": "P2, whose arrangement is itself polar"}, "a_b_c_A": {"r²SCAN+rVV10": [3.897, 3.948, 3.891], "PBEsol": [3.891, 3.949, 3.884], "LDA": [3.856, 3.912, 3.849]}, "angles_deg": {"r²SCAN+rVV10": [90.0, 89.9, 90.0], "PBEsol": [90.0, 89.9, 90.0], "LDA": [90.0, 89.8, 90.0]}, "volume_per_formula_unit_A3": {"r²SCAN+rVV10": 59.88, "PBEsol": 59.67, "LDA": 58.05}, "mean_polar_shift_of_Ti_along_a_b_c_A": {"r²SCAN+rVV10": [0.0, -0.1, 0.0], "PBEsol": [0.0, -0.105, 0.0], "LDA": [0.0, -0.088, 0.0]}, "polarisation_of_the_ions'_shifts_by_formal_charges_uC_per_cm2": {"r²SCAN+rVV10": 11.0, "LDA": 10.0}, "mean_angle_at_the_anions_that_join_octahedra_deg": {"r²SCAN+rVV10": 170.1, "PBEsol": 169.3, "LDA": 168.9}, "what_explains_them_in_r²SCAN+rVV10": {"by_element": {"Sr": {"mean_bond_A": 2.722, "shortest_bond_A": 2.594, "coordination": 11.2, "largest_shift_A": 0.19, "mean_PBEsol_born_charge_along_a_b_c_e": [2.51, 2.58, 2.49]}, "Ta": {"mean_bond_A": 1.974, "shortest_bond_A": 1.934, "coordination": 6.0, "largest_shift_A": 0.06, "mean_PBEsol_born_charge_along_a_b_c_e": [8.26, 7.95, 7.93]}, "Ti": {"mean_bond_A": 1.948, "shortest_bond_A": 1.835, "coordination": 5.8, "largest_shift_A": 0.16, "mean_PBEsol_born_charge_along_a_b_c_e": [7.17, 6.52, 7.13]}, "O": {"largest_shift_A": 0.33, "mean_PBEsol_born_charge_along_a_b_c_e": [-3.21, -3.05, -3.17]}}, "framework's_bonds": {"ideal": 48, "lost": 0, "new": 0}, "valence_edge": {"over_the_mean_potential_at_the_oxygen_cores_eV": 122.36, "elements'_shares": {"O": 0.98}}, "conduction_edge": {"over_the_mean_potential_at_the_oxygen_cores_eV": 124.73, "elements'_shares": {"Ti": 0.9}}}, "changes": {"from": "perovskite SrTiO₃, stress-free", "1000 over the mean static permittivity": {"r²SCAN+rVV10": 3.3, "PBEsol": 0.7, "LDA": 5.9, "methods_agree_on_the_sign": "yes"}, "the permittivity between fields of ±1 MV/cm along the most polarisable axis": {"r²SCAN+rVV10": -81.0, "PBEsol": -93.0, "LDA": -58.0, "methods_agree_on_the_sign": "yes"}, "the gap, in eV": {"r²SCAN+rVV10": -0.01, "PBEsol": -0.14, "LDA": -0.01, "HSE06": 0.0, "dielectric-dependent hybrid": 0.08, "methods_agree_on_the_sign": "no"}}, "r²SCAN+rVV10_structure": {"cell_A": [[7.795, 0.0, 0.009], [0.0, 7.897, 0.0], [0.009, 0.0, 7.783]], "fractional_positions": {"Sr": "0.0000 0.9860 0.0000; 0.0000 0.9869 0.5000; 0.0000 0.5094 0.0000; 0.0000 0.5088 0.5000; 0.5000 0.9796 0.0000; 0.5000 0.9904 0.5000; 0.5000 0.5080 0.5000", "Ta": "0.2554 0.2529 0.2441; 0.7446 0.2529 0.7559", "Ti": "0.2489 0.2415 0.7497; 0.2516 0.7462 0.2485; 0.2548 0.7345 0.7544; 0.7511 0.2415 0.2503; 0.7452 0.7345 0.2456; 0.7484 0.7462 0.7515", "O": "0.2074 0.2513 0.9981; 0.0004 0.2518 0.2867; 0.2480 0.0026 0.2478; 0.2849 0.2515 0.5000; 0.9996 0.2518 0.7133; 0.2467 0.0070 0.7505; 0.2492 0.7586 0.0000; 0.0011 0.7521 0.2446; 0.2442 0.5028 0.2583; 0.2436 0.7560 0.4988; 0.9989 0.7521 0.7554; 0.2427 0.5029 0.7401; 0.7926 0.2513 0.0019; 0.5022 0.2435 0.2211; 0.7533 0.0070 0.2495; 0.7151 0.2515 0.5000; 0.4978 0.2435 0.7789; 0.7520 0.0026 0.7522; 0.7508 0.7586 0.0000; 0.4999 0.7602 0.2622; 0.7573 0.5029 0.2599; 0.7564 0.7560 0.5012; 0.5001 0.7602 0.7378; 0.7558 0.5028 0.7417"}}, "notes_on_the_results": {"doubts": ["In PBEsol a vibration that carries a dipole is so soft that the static permittivity along a (the most polarisable axis in PBEsol) is uncertain by more than 20%.", "In r²SCAN+rVV10, PBEsol and the LDA the cell is polar, so its permittivity may be a frozen ferroelectric's, and far from that at room temperature."]}, "run_times": ["a search with the learned potential PET-MAD (39 atoms): 340 s on 16 vCPUs (AMD EPYC).", "PBEsol relaxation in VASP, 4 runs (39 atoms): 239 to 604 s each on 32 vCPUs (AMD EPYC, Intel Xeon).", "PBEsol forces on displaced atoms in VASP, 7 runs (39 atoms): 1,146 to 3,010 s each on 32 vCPUs (AMD EPYC, Intel Xeon).", "r²SCAN+rVV10 relaxation in VASP (39 atoms): 1,043 s on 32 vCPUs (AMD EPYC).", "PBEsol permittivity and Born charges by perturbation theory in VASP, 2 runs (39 atoms): 1,307 to 1,592 s each on 32 vCPUs (AMD EPYC).", "r²SCAN+rVV10 forces on displaced atoms in VASP, 7 runs (39 atoms): 594 to 1,460 s each on 32 vCPUs (AMD EPYC, Intel Xeon).", "r²SCAN+rVV10 relaxation under constant forces in VASP, 3 runs (39 atoms): 905 to 1,510 s each on 32 vCPUs (AMD EPYC).", "r²SCAN+rVV10 levels on a fine mesh in VASP (39 atoms): 942 s on 32 vCPUs (AMD EPYC).", "PBEsol relaxation under constant forces in VASP (39 atoms): 902 s on 32 vCPUs (AMD EPYC).", "PBEsol levels on a fine mesh in VASP, 2 runs (39 atoms): 616 to 848 s each on 32 vCPUs (AMD EPYC).", "LDA relaxation in VASP (39 atoms): 503 s on 32 vCPUs (AMD EPYC).", "LDA forces on displaced atoms in VASP, 5 runs (39 atoms): 255 to 1,378 s each on 32 vCPUs (AMD EPYC, Intel Xeon).", "LDA permittivity and Born charges by perturbation theory in VASP (39 atoms): 1,150 s on 32 vCPUs (AMD EPYC).", "LDA relaxation under constant forces in VASP (39 atoms): 439 s on 32 vCPUs (AMD EPYC).", "LDA levels on a fine mesh in VASP (39 atoms): 843 s on 32 vCPUs (AMD EPYC).", "HSE06 single point in VASP (39 atoms): 2,986 s on 32 vCPUs (Intel Xeon).", "dielectric-dependent hybrid single point in VASP (39 atoms): 1,548 s on 32 vCPUs (AMD EPYC)."]}